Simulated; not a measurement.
{"material": "amorphous Bi₆₀La₂₅Nb₁₅ oxide", "family": "optical oxide films and glasses", "design": {"base": "Bi", "second": "Nb", "second_percent": 15, "third": "La", "third_percent": 25, "fourth": null, "fourth_percent": 0}, "nominal_atomic_percent": {"Bi": 22.64, "La": 9.43, "Nb": 5.66, "O": 62.26}, "method": "One cell of this glass, which learned potentials quenched from the melt and DFT then relaxed. One cell's values scatter about the glass's. Springs kept the hot anions from pairing. So fast a quench leaves more disorder than a real glass has, and the composition may really crystallise or unmix. VASP then calculated the cells in r²SCAN+rVV10 at one k-point, without spin. A cell counts as relaxed if no force is over 0.15 eV/Å. A learned potential proposes how the ions follow a strain or a field, and directions in which it slides are pinned. That can leave one cell's modulus a fifth too high. The moduli are Voigt's averages, an upper bound. Neighbours are counted within 1.32 times the cation's usual distance to its three nearest anions, and their means are over the cations. The mean bond length averages each kind of bond's median. The formation energy is from the elements' crystals and molecules, whose runs had their own cutoff and k-meshes, with no correction. ε∞ and the Born charges are plain r²SCAN's. ε∞ and the Born charges are from our DFT code, by perturbation theory on a 3×3×3 mesh, and the ions' part of κ from its r²SCAN+rVV10 forces at one k-point. For the charges and the ions' part, our DFT code first relaxed each cell's atoms and volume again, in r²SCAN+rVV10. ε∞, the other values and any relaxed structure shown are of the cells as VASP had relaxed them. The spectrum is VASP's r²SCAN+U, with a U of 3 eV on La's 4f shell, in Dudarev's form. It is of independent electrons on a 2×2×2 mesh, with the empty bands raised by HSE06's shift from r²SCAN+U's levels. Tauc's line is fitted where α is 30,000 to 200,000 per cm, and no gap is given where it ends well below the cells' lowest transitions. The index is at 633 nm, from our DFT code's ε∞, with that spectrum's dispersion.", "check_against_measurements": {"summary": "Against measurements on dense films and bulk glasses of oxides and oxynitrides, this method's mean error, and its root-mean-square error in a change, were: density 1% low and 5% (45 cases); Young's modulus 18% low and 21% (29 cases); index 1% high and 3% (34 cases); dielectric constant κ 3% low and 37% (76 cases); Tauc gap 13% low and 23% (31 cases, and 1 with no value). Over amorphous materials of all sorts, they were 1% high and 2% for 50 bond lengths, and 1% high and 13% for 53 coordination numbers. No formation energy or thermal conductivity was compared. Those cases had ε∞, the Born charges and the forces from VASP, so the index and κ with our DFT code's haven't been compared with measurements. Those cases had no U on La, so the Tauc gap and the index with it haven't been compared with measurements.", "properties": {"density": {"bar": "met", "least_change_taken_as_resolved": "12%"}, "Young's modulus": {"bar": "missed, with an error in a change of 21% (23% among films), against a bar of 11% and 64% for predicting no change", "least_change_taken_as_resolved": "26%"}, "refractive index": {"bar": "missed, with an error in a change of 4.1% among films, against a bar of 3.5% and 19% for predicting no change", "least_change_taken_as_resolved": "7%"}, "dielectric constant κ": {"bar": "missed, with an error in a change of 37% (45% among films), against a bar of 15% and 90% for predicting no change", "least_change_taken_as_resolved": "57%"}, "Tauc gap": {"bar": "missed, with an error in a change of 23%, against a bar of 9% and 39% for predicting no change", "least_change_taken_as_resolved": "26%"}, "mean bond length": {"bar": "missed, with an error in a change of 2.7% among films, against a bar of 2% and 22% for predicting no change", "least_change_taken_as_resolved": "4%"}, "mean coordination number": {"bar": "missed, with an error in a change of 13% (15% among films), against a bar of 10% and 69% for predicting no change", "least_change_taken_as_resolved": "17%"}}}, "doubts": ["Our DFT code's relaxation rearranged it, moving an atom by 2.0 Å, so the ions' part of its κ is of a different structure from its other values."], "atoms_in_the_cell": {"Bi": 22, "La": 10, "Nb": 6, "O": 63}, "density_g_per_cm3": 7.265, "youngs_modulus_gpa": 52.793, "mean_coordination": 5.553, "mean_bond_length_angstrom": 2.283, "formation_energy_ev_per_atom": -2.258, "static_dielectric_constant": 27.16, "refractive_index": 2.288, "tauc_gap_ev": 3.153, "bulk_modulus_gpa": 50.038, "shear_modulus_gpa": 19.935, "electronic_dielectric_constant": 4.908, "hse06_gap_between_levels_at_gamma_ev": 3.519, "failures": [], "structure_from_the_learned_potential": {"cubic_cell_side_angstrom": 12.077, "positions_angstrom": {"Bi": [[0.546, 8.975, 9.694], [10.882, 10.588, 3.972], [7.626, 12.057, 1.912], [0.485, 10.736, 0.81], [8.433, 10.161, 10.915], [1.407, 5.839, 4.505], [4.892, 6.383, 4.756], [10.457, 2.042, 2.636], [8.209, 1.279, 8.769], [1.545, 9.35, 6.35], [10.411, 6.532, 9.02], [7.529, 6.529, 6.976], [6.732, 6.943, 10.081], [4.35, 11.15, 5.006], [8.063, 0.807, 5.274], [4.972, 0.945, 11.426], [1.637, 2.554, 0.414], [1.544, 1.143, 3.816], [0.953, 6.359, 0.147], [2.346, 3.247, 7.106], [5.495, 2.942, 6.221], [3.955, 9.018, 11.39]], "La": [[2.87, 8.49, 2.652], [2.979, 6.27, 9.005], [7.065, 7.783, 1.379], [4.324, 5.153, 0.73], [11.738, 0.628, 6.881], [8.906, 4.777, 11.978], [7.838, 4.37, 3.511], [7.178, 9.155, 4.459], [9.199, 9.922, 7.296], [5.541, 9.821, 8.139]], "Nb": [[5.7, 3.68, 9.827], [4.85, 2.474, 2.838], [10.195, 6.799, 4.895], [1.972, 0.095, 9.596], [10.402, 7.329, 1.827], [11.82, 3.178, 9.45]], "O": [[1.091, 4.292, 8.518], [9.833, 0.068, 2.172], [11.575, 0.524, 4.434], [12.007, 2.307, 11.037], [3.656, 10.054, 6.653], [4.606, 5.223, 10.386], [1.068, 11.07, 8.293], [6.416, 2.359, 4.166], [10.935, 5.901, 0.571], [0.963, 2.339, 5.853], [4.624, 7.984, 9.363], [9.44, 8.529, 0.815], [2.036, 4.557, 11.642], [5.275, 3.027, 11.675], [11.315, 10.361, 6.089], [9.278, 0.317, 7.08], [9.759, 8.225, 3.59], [3.386, 3.088, 1.751], [1.647, 8.108, 8.12], [7.563, 11.811, 11.902], [2.695, 6.127, 2.685], [6.707, 5.939, 0.017], [2.852, 1.458, 11.09], [2.699, 5.185, 6.17], [4.679, 9.421, 3.89], [5.624, 4.22, 2.506], [6.539, 10.602, 6.193], [8.897, 3.112, 1.643], [8.77, 7.96, 5.981], [6.757, 8.89, 11.156], [5.85, 1.726, 9.49], [2.394, 9.893, 0.816], [11.046, 5.966, 3.449], [8.978, 5.435, 5.381], [1.089, 0.397, 1.731], [3.765, 2.058, 4.312], [4.513, 7.748, 0.95], [10.624, 4.49, 10.017], [10.676, 8.819, 8.844], [5.283, 1.001, 1.761], [10.685, 2.168, 8.41], [7.247, 10.057, 2.264], [5.014, 4.106, 8.094], [6.523, 6.921, 3.55], [2.194, 11.298, 4.458], [8.95, 6.761, 10.471], [0.095, 6.856, 10.176], [0.077, 8.099, 1.844], [3.657, 11.414, 9.536], [2.094, 7.807, 4.835], [2.44, 7.622, 10.916], [1.311, 1.627, 8.651], [7.451, 4.147, 9.858], [0.879, 11.531, 10.952], [7.517, 8.401, 8.313], [9.286, 2.332, 4.357], [5.848, 7.585, 6.242], [7.326, 2.14, 6.988], [6.184, 4.825, 5.524], [7.742, 11.174, 9.074], [8.972, 10.793, 4.735], [11.625, 6.965, 5.991], [8.72, 6.116, 1.946]]}}, "structure_relaxed_by_dft": {"cubic_cell_side_angstrom": 11.996, "positions_angstrom": {"Bi": [[0.639, 8.918, 9.626], [10.81, 10.498, 3.902], [7.555, 11.995, 1.946], [0.389, 10.635, 0.758], [8.366, 10.105, 10.882], [1.364, 5.745, 4.455], [4.809, 6.361, 4.719], [10.407, 2.006, 2.591], [8.167, 1.323, 8.767], [1.522, 9.319, 6.282], [10.309, 6.559, 8.97], [7.445, 6.408, 6.93], [6.688, 6.907, 10.002], [4.331, 11.081, 4.934], [8.003, 0.801, 5.277], [4.964, 0.884, 11.337], [1.59, 2.497, 0.377], [1.538, 1.173, 3.766], [0.986, 6.323, 0.138], [2.361, 3.183, 7.025], [5.466, 2.915, 6.22], [3.963, 8.965, 11.317]], "La": [[2.804, 8.42, 2.603], [2.996, 6.173, 8.867], [7.025, 7.701, 1.375], [4.279, 5.097, 0.747], [11.654, 0.64, 6.803], [8.871, 4.729, 11.887], [7.781, 4.335, 3.496], [7.117, 9.081, 4.452], [9.146, 9.851, 7.276], [5.492, 9.79, 8.097]], "Nb": [[5.672, 3.671, 9.793], [4.797, 2.435, 2.857], [10.142, 6.743, 4.912], [1.995, 0.102, 9.489], [10.359, 7.295, 1.836], [11.751, 3.202, 9.354]], "O": [[1.132, 4.295, 8.432], [9.798, 0.023, 2.085], [11.477, 0.547, 4.368], [11.89, 2.261, 10.92], [3.631, 10.038, 6.617], [4.578, 5.198, 10.355], [1.119, 10.986, 8.162], [6.375, 2.313, 4.166], [10.901, 5.854, 0.612], [0.934, 2.364, 5.736], [4.631, 7.948, 9.316], [9.378, 8.5, 0.843], [1.998, 4.503, 11.506], [5.253, 2.985, 11.616], [11.229, 10.284, 6.037], [9.234, 0.299, 7.094], [9.734, 8.188, 3.609], [3.314, 3.005, 1.783], [1.697, 8.025, 8.02], [7.435, 11.782, 11.836], [2.58, 6.039, 2.583], [6.669, 5.863, 0.025], [2.836, 1.45, 10.957], [2.797, 5.14, 6.119], [4.625, 9.277, 3.887], [5.546, 4.194, 2.544], [6.481, 10.6, 6.129], [8.799, 3.059, 1.597], [8.7, 7.879, 5.962], [6.671, 8.839, 11.111], [5.834, 1.715, 9.397], [2.325, 9.824, 0.79], [11.04, 5.931, 3.458], [8.923, 5.367, 5.38], [1.004, 0.388, 1.68], [3.73, 2.041, 4.368], [4.474, 7.655, 0.95], [10.562, 4.505, 9.959], [10.612, 8.826, 8.837], [5.247, 0.951, 1.787], [10.603, 2.258, 8.275], [7.154, 9.973, 2.241], [4.933, 4.121, 8.072], [6.533, 6.853, 3.572], [2.142, 11.229, 4.437], [8.882, 6.791, 10.479], [0.094, 6.826, 10.115], [0.102, 8.122, 1.849], [3.698, 11.34, 9.442], [2.047, 7.725, 4.76], [2.445, 7.576, 10.797], [1.288, 1.631, 8.548], [7.44, 4.103, 9.787], [0.891, 11.43, 10.811], [7.486, 8.334, 8.301], [9.225, 2.322, 4.315], [5.756, 7.534, 6.245], [7.361, 2.221, 6.978], [6.13, 4.815, 5.515], [7.662, 11.1, 9.038], [8.893, 10.742, 4.674], [11.558, 6.888, 6.027], [8.693, 6.066, 1.965]]}}, "run_times": ["r²SCAN response to a field in our DFT code, 8 runs (100 to 101 atoms): 42 to 52 s each on one H100.", "r²SCAN+rVV10 relaxation in our DFT code, 4 runs (100 to 101 atoms): 279 to 643 s each on 8 vCPUs (Intel Xeon).", "r²SCAN+rVV10 force constants in our DFT code, along moves proposed by the learned potential PET-MAD-S 1.6, 4 runs (100 to 101 atoms): 258 to 691 s each on 8 vCPUs (AMD EPYC, Intel Xeon)."]}